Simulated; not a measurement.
{"formula": "Sr2CeN2Cl2", "space_group": "I4/mmm", "property": "relaxed structure and formation energy", "method": {"name": "r²SCAN", "program": "dft", "known_error": "On compounds other than oxides and halides in our tests, it missed measured formation enthalpies by 0.06 eV per atom and volumes by 1.6% on average. Its competing phases and elements may have used any of our builds. Put on one zero, their energies agreed within 0.13 meV per atom in nine of ten, but about one magnetic run in fifty ended in another state."}, "notes": ["A learned potential took the relaxation's first steps, and DFT finished it. No distortion of lower symmetry was looked for, except any that an order of spins or orbitals brings, so the crystal may be unstable against one.", "The hull is built from a list of measured and predicted phases of these elements, in the same method. Most of those were relaxed by a learned potential and then loosely by DFT, which in a few left the potential's cell as it was.", "The formation energy is relative to fcc Sr (ferromagnetic in r²SCAN, unlike the real metal; the moments lower that metal by about 8 meV per Sr atom), fcc Ce, N₂ molecules and Cl₂ molecules.", "Our list of phases has no other structure of this formula, so none was compared.", "The gap in r²SCAN is typically 20 to 30% too narrow, by our tests."], "structure": {"cell": {"a": 4.501, "c": 15.22}, "sites": [["Sr", "4e", 0, 0, 0.39], ["Ce", "2a", 0, 0, 0], ["N", "4c", 0, 0.5, 0], ["Cl", "4e", 0, 0, 0.1892]], "relaxed_in": "r²SCAN", "before_relaxation": {"source": "a calculated one from the Alexandria database", "space_group": "I4/mmm", "cell": {"a": 4.528, "c": 15.305}, "sites": [["Sr", "4e", 0, 0, 0.3901], ["Ce", "2a", 0, 0, 0], ["N", "4c", 0, 0.5, 0], ["Cl", "4e", 0, 0, 0.1887]]}}, "values": {"formation_energy_eV_per_atom": -1.956, "energy_above_hull_meV_per_atom": 67, "cohesive_energy_eV_per_atom": 4.77, "band_gap_eV": 1.6, "gap_is_direct": false, "least_direct_gap_eV": 1.61, "density_g_per_cm3": 4.46, "volume_Å3_per_atom": 22.02, "magnetic_order": "none", "dimensions_of_bonding": 3, "is_polar": false, "nearest_neighbours_Å": {"Ce–N": 2.25, "Sr–N": 2.81, "Ce–Cl": 2.88}, "neighbours": {"Sr": "4 N at 2.81 Å, 5 Cl (1 at 3.06 and 4 at 3.40 Å) and 1 Sr at 3.35 Å", "Ce": "4 N at 2.25 Å and 2 Cl at 2.88 Å [CeN₄Cl₂ octahedron]", "N": "2 Ce at 2.25 Å (180° apart) and 4 Sr at 2.81 Å", "Cl": "1 Ce at 2.88 Å and 5 Sr (1 at 3.06 and 4 at 3.40 Å)"}, "shortest_distances_of_other_pairs_Å": {"Sr–Ce": 3.6}, "lowest_mixture_of_other_formulas": [{"formula": "SrCeN2", "space_group": "R-3m", "share_of_atoms": 0.571, "formation_energy_eV_per_atom": -1.399, "structure_is_from": "the Materials Project"}, {"formula": "SrCl2", "space_group": "Fm-3m", "share_of_atoms": 0.429, "formation_energy_eV_per_atom": -2.853, "structure_is_from": "the Materials Project"}], "energy_above_that_mixture_meV_per_atom": 67}, "notes_on_the_results": {"notes": ["Through its 4 N and 5 Cl, Sr shares faces with 5 Sr and 4 Ce, edges with 4 Sr, and corners with 8 Sr and 1 Ce. Through its 4 N and 2 Cl, Ce shares faces with 8 Sr, and corners with 2 Sr and 4 Ce (Ce–N–Ce 180°).", "No moments survive from a start with parallel spins.", "The band gap is indirect, from the zone-boundary point k = (0, 0, 1) to the zone-boundary point k = (0.5, 0.5, 0.5). The least direct gap lies at the zone-boundary point k = (0, 0, 1). Here k is in the reciprocal axes of the conventional cell."]}, "run_times": {"relaxation_and_ground_state": ["The learned potential PET-MAD, first guess at the structure, which DFT may not use (7 atoms): 10 s on 4 vCPUs (AMD EPYC).", "r²SCAN single point, 2 runs (7 atoms): 10 s (75 k-points, spin-polarised) and 13 s (243 k-points) on 4 vCPUs (Intel Xeon).", "r²SCAN relaxation (7 atoms, 75 k-points, 6 steps): 10 s on 4 vCPUs (Intel Xeon).", "r²SCAN single point with band energies, 4 runs (7 atoms, 75 k-points): from 6 s (bands at 6 k-points) to 12 s (bands at 56 k-points) on 4 vCPUs (Intel Xeon), summing to 33 s.", "Together these used 5.1 vCPU-minutes."]}}